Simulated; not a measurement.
{"formula": "HgSn4Se8", "space_group": "R-3m", "property": "Mössbauer parameters", "of": {"nucleus": "119Sn"}, "method": {"name": "r²SCAN+rVV10", "program": "dft", "known_error": "In our tests its isomer shifts missed 27 measured ones by 0.12 mm/s on average, and its splittings were typically a quarter off, and too large for tin(II)."}, "notes": ["The parameters are for atoms at rest. Velocities are for the γ ray of 23.87 keV. The splitting has the sign of eQVzz, for the excited level's tabulated quadrupole moment Q of −132 mb (Stone, IAEA, INDC(NDS)-0833, 2021). A site's number counts its element's sites in the structure's order.", "The isomer shift is against CaSnO₃ or SnO₂, from the density at the nucleus by a straight line that is fitted to the measured shifts of 27 sites. How well it ranks similar crystals hasn't been tested.", "Spin–orbit coupling is left out, which can move the gradients at and beside Hg and Sn. In our tests it moved some heavy elements' by next to nothing, and Bi's in Bi₂Se₃ by over half."], "structure": {"cell": {"a": 7.79, "c": 19.807}, "sites": [["Hg", "3a", 0, 0, 0], ["Sn", "3b", 0, 0, 0.5], ["Sn", "9d", 0.5, 0, 0.5], ["Se", "6c", 0, 0, 0.246], ["Se", "18h", 0.167, 0.833, 0.0859]], "relaxed_in": "r²SCAN+rVV10", "starting_structure": "a calculated one from the Alexandria database"}, "values": {"sites": {"Sn1": {"isomer_shift_mm_per_s": 2.36, "quadrupole_splitting_mm_per_s": -0.27, "Vzz_1e21_V_per_m2": 3.26, "asymmetry": 0, "Vzz_axis": "along c"}, "Sn2": {"isomer_shift_mm_per_s": 1.76, "quadrupole_splitting_mm_per_s": 0.22, "Vzz_1e21_V_per_m2": -2.57, "asymmetry": 0.26, "Vzz_axis": "towards a neighbouring Se"}}, "mean_isomer_shift_mm_per_s": 1.91}, "ground_state": {"method": "r²SCAN+rVV10", "program": "dft", "energy_above_hull_meV_per_atom": 28, "magnetic_order": "none"}, "notes_on_the_results": {"notes": ["By Löwdin's projections, Sn1's valence shell holds 1.51 s and 1.98 p electrons, of which the p orbital along the axis of Vzz holds 0.64 electrons, and the two across it 0.67 each on average; Sn2's valence shell holds 1.37 s and 2.04 p electrons, of which the p orbital along the axis of Vzz holds 0.69 electrons, and the two across it 0.67 each on average. These counts move charge from anions to cations, so they compare only between sites with like neighbours, and to about 0.03 electron. In our tests an imbalance of under 0.2 electron followed the gradient poorly. In a few test crystals an s electron was worth about +3.6 mm/s of shift, and a p electron −0.4."]}, "run_times": {"this_property": ["r²SCAN+rVV10 single point with electric field gradients, 2 runs (13 atoms): 14 s (320 k-points) and 18 s (8×8×8 k-mesh) on 16 vCPUs (Intel Xeon).", "r²SCAN+rVV10 single point (13 atoms, 320 k-points): 20 s on 16 vCPUs (Intel Xeon).", "Together these used 14 vCPU-minutes."]}}